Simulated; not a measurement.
{"film": "amorphous SiOₓ with x = 1.5", "guest": "La", "method": "Plane-wave PAW DFT in our DFT code, at Γ, in fixed periodic cells with one added atom of the guest. Many starts were proposed by a learned potential, and r²SCAN found every structure here, with a cutoff of 330 eV, coarse grids and a held total spin. Energies are single points at those structures, with a free spin and the program's search for lower electronic states, in r²SCAN, r²SCAN+rVV10 and PBEsol at 570 eV, and in HSE06 and DD-PBE0 at 510 eV. (The cutoffs are smooth, and the program's warnings quote their upper ends, 10% higher.) Another method may prefer another site, spin or path than r²SCAN's. DD-PBE0 is PBE0 with 1/ε∞ of exact exchange, here 0.39. A full shell with a wide gap was tested for a magnetic state only in r²SCAN. There is no spin–orbit coupling, and no thermal or zero-point term. A cell's highest filled and lowest empty Kohn–Sham levels are given where they lie at the guest, shifted for its images, which can put them outside the gap.", "cells": "The film is modelled by 5 periodic cells, with no surface, which were chosen from 12 for a low energy and a wide gap. Each was built from chosen groups, with no dangling bond, by Wooten, Winer and Weaire's bond switching on our own rough springs, at a chosen 2.2 g/cm³, so its chemistry is assumed, and a deposited film has more defects. The learned potential PET-MAD-S 1.6 then relaxed each, with or without a brief anneal, and kept whichever of 60 or more local disturbances lowered it, and r²SCAN+rVV10 relaxed it to zero stress. This record uses 2 of them.", "check_against_measurements": "We found no measured energy of solution or charge level to check these against. Ten ions' bonds in silica, two silicate glasses and As₂Se₃ were a mean of 3.7% from those in X-ray absorption, and mostly too long, which missed our mark of 3%. The measured ions have compensating charges nearby, which these lack, and six are in a glass of another composition.", "known_errors": "Cells scatter by a median 0.14 eV, and in 10 trials another seed's first search moved the stablest energy by a mean of 0.15 eV (each about 6% of a typical one), and at worst by 0.65 eV. In cells four times as large, 9 energies at charge +1 moved by a mean of 0.02 eV (about 1%), 16 at +2 by 0.10 eV (2%), and 10 at higher charges by 0.25 eV (5%), and at worst by 0.53 eV. About a tenth of charged sites have a potential that is centred away from the guest, and can be further off. VASP's r²SCAN, at the same structures, differed from 21 energies of solution by a mean of 0.04 eV (1.5%). A search twice as hard found a site over 0.1 eV lower for 16 of 81 charges, and ended that much higher for 3. Real films have rarer and deeper sites, and other defects, than a few small cells do, and their density may differ.", "film_alone": {"atoms_in_a_cell": {"Si": 44, "O": 66}, "density_g_per_cm3": 2.22, "r²SCAN_permittivity_at_Γ_as_a_median_of_three_cells": {"static": 4.45, "optical": 2.58}, "gap_at_Γ_eV": {"r²SCAN": 3.25, "r²SCAN+rVV10": 3.2, "PBEsol": 2.83, "HSE06": 4.02, "DD-PBE0": 5.84}}, "definitions": "An energy of solution is that of moving one atom from its own crystal (fcc La, relaxed in each semilocal method on a dense mesh), or from the vacuum, to the lowest site found in a cell. Any electrons go to or from the middle of that method's gap. A real contact sets another Fermi level, and each eV higher adds the charge × 1 eV, so a negative energy needn't mean that the metal dissolves. A charge is the whole cell's, and needn't be the guest's oxidation state. Its images are corrected by Kumagai and Oba's scheme. Charges from 0 to +3 were tried. A learned potential relaxed over 100 starts in a cell, in its voids and its bonds, and at each charge r²SCAN relaxed the lowest few and some others. The guest replaces no atom, so a slow reaction with the film could end lower. A charge has values only if r²SCAN leaves no loose electron, hole or spin in the film in at least half of the cells, though the film's own bonds may take up or give a pair of electrons. A level under 0 or over the gap lies in a band. Two of the film's atoms count as bonded up to 0.33 Å over their covalent radii's sum, unless both are Si, Ge, B or P and they share two or more N, O or C neighbours. A bond is listed as broken or made only if their distance also changes by over 0.5 Å, and a metal's contacts with metals, Si or Ge aren't listed.", "stablest_charge_at_mid-gap": {"r²SCAN": "+1", "r²SCAN+rVV10": "+1", "PBEsol": "+1", "HSE06": "+1", "DD-PBE0": "+1"}, "its_mean_energy_of_solution_eV": {"from_its_crystal": {"r²SCAN": -0.67, "r²SCAN+rVV10": -0.87, "PBEsol": -0.53}, "from_the_free_atom": {"r²SCAN": -4.6, "r²SCAN+rVV10": -5.09, "PBEsol": -5.27, "HSE06": -4.31, "DD-PBE0": -4.27}}, "references'_moments_μB": {"the_free_atom": {"r²SCAN": 3.0, "r²SCAN+rVV10": 3.0, "PBEsol": 1.0, "HSE06": 1.0, "DD-PBE0": 3.0}}, "mean_charge_levels_over_the_valence_edge_eV": {"r²SCAN": {"+3/+1": 0.29, "+1/0": 2.27}, "r²SCAN+rVV10": {"+3/+1": 0.29, "+1/0": 2.25}, "PBEsol": {"+3/+1": 0.08, "+1/0": 2.02}, "HSE06": {"+3/+1": 0.76, "+1/0": 2.79}, "DD-PBE0": {"+3/+1": 1.78, "+1/0": 3.79}}, "methods_agree_on": {"the_stablest_charge": true, "the_sign_from_its_crystal": true, "the_sign_from_the_free_atom": true}, "by_charge": {"0": {"mean_from_its_crystal_eV": {"r²SCAN": -0.03, "r²SCAN+rVV10": -0.22, "PBEsol": 0.08}, "mean_from_the_free_atom_eV": {"r²SCAN": -3.96, "r²SCAN+rVV10": -4.44, "PBEsol": -4.67, "HSE06": -3.53, "DD-PBE0": -3.4}, "r²SCAN_lowest_sites": {"cell 1": {"from_its_crystal_eV": -0.11, "film's_bonds_changed": {"broken": {"Si–O": 1}, "made": {"Si–Si": 1}}, "neighbours_Å": "O 2.05, O 2.53, O 2.65, O 2.69, O 2.76, O 2.90, O 3.12, O 3.15", "cell's_moment_μB": 1.0, "guest's_Hirshfeld_moment_μB": 0.25, "atoms_within_3.6_Å_of_the_guest_xyz": "O 0.17 -0.24 2.03; O 1.47 1.26 -1.62; O 0.06 -2.62 0.39; O -2.40 0.19 -1.19; O 0.54 2.69 0.30; O -1.24 -1.98 -1.71; O 2.95 0.46 0.87; O -2.42 1.91 0.60; Si 2.49 -0.11 -2.06; Si 1.30 2.81 -1.17; Si -2.45 -1.05 -2.27; Si -0.96 -3.29 -0.74"}, "cell 2": {"from_its_crystal_eV": 0.05, "film's_bonds_changed": {"broken": {"Si–O": 1}}, "neighbours_Å": "O 2.18, O 2.56, O 2.66, O 2.81, O 2.83, Si 3.00, O 3.04, O 3.30", "cell's_moment_μB": 1.0, "guest's_Hirshfeld_moment_μB": 0.35, "atoms_within_3.6_Å_of_the_guest_xyz": "O 1.74 -0.71 1.11; O 0.90 -1.02 -2.17; O -2.28 -1.05 -0.87; O 1.78 1.34 -1.71; O -2.45 1.38 -0.24; Si -0.99 -2.44 1.44; O 1.84 2.33 0.68; Si 0.40 -2.62 -1.79; Si -1.68 -2.68 -0.71; Si -3.27 -0.03 -0.08; Si 1.63 2.74 -0.87; O 0.07 3.10 -1.14; Si 2.11 -0.22 2.58; Si 1.59 0.25 -2.93"}}}, "+1": {"mean_from_its_crystal_eV": {"r²SCAN": -0.67, "r²SCAN+rVV10": -0.87, "PBEsol": -0.53}, "mean_from_the_free_atom_eV": {"r²SCAN": -4.6, "r²SCAN+rVV10": -5.09, "PBEsol": -5.27, "HSE06": -4.31, "DD-PBE0": -4.27}, "r²SCAN_lowest_sites": {"cell 1": {"from_its_crystal_eV": -0.87, "charge_correction_in_that_eV": 0.47, "film's_bonds_changed": {"broken": {"Si–O": 2}, "made": {"Si–O": 1}}, "neighbours_Å": "O 2.07, O 2.62, O 2.67, O 2.87, O 2.93, Si 3.03", "cell's_moment_μB": 0, "highest_filled_level": {"over_the_film's_valence_edge_eV": -0.05, "share_on_the_guest": 0.08}, "lowest_empty_level": {"over_the_film's_valence_edge_eV": 2.33, "share_on_the_guest": 0.87}, "atoms_within_3.6_Å_of_the_guest_xyz": "O 0.88 -0.52 -1.80; O -2.37 0.42 -1.06; O 1.13 -2.05 1.28; O -0.22 -0.54 2.81; O 0.47 2.85 -0.50; Si -1.47 -2.59 -0.55; O -1.08 2.80 1.56; Si 1.04 -1.60 2.85; Si -2.99 -1.12 -1.41; Si 0.88 -1.61 -3.01; O -1.96 -2.76 1.05"}, "cell 2": {"from_its_crystal_eV": -0.47, "charge_correction_in_that_eV": 0.43, "film's_bonds_changed": {"broken": {"Si–O": 1}}, "neighbours_Å": "O 2.13, O 2.60, O 2.68, O 2.70, O 2.74, O 2.83, Si 3.10, O 3.13", "cell's_moment_μB": 0, "highest_filled_level": {"over_the_film's_valence_edge_eV": -0.34, "share_on_the_guest": 0.1}, "lowest_empty_level": {"over_the_film's_valence_edge_eV": 1.9, "share_on_the_guest": 0.56}, "atoms_within_3.6_Å_of_the_guest_xyz": "O 1.67 -0.84 1.02; O 0.84 -1.24 -2.13; O 1.73 1.10 -1.73; O -2.20 -1.22 -0.98; O -2.43 1.21 -0.37; O 1.79 2.11 0.62; Si -0.95 -2.64 1.32; O 0.05 2.88 -1.21; Si 1.62 2.55 -0.94; Si -3.24 -0.21 -0.20; Si 2.14 -0.43 2.50; Si 1.56 0.01 -2.95; Si -1.68 -2.84 -0.79; Si 0.46 -2.89 -1.93"}}}, "+2": {"mean_from_its_crystal_eV": {"r²SCAN+rVV10": 0.66, "PBEsol": 1.12}, "mean_from_the_free_atom_eV": {"r²SCAN": -3.04, "r²SCAN+rVV10": -3.56, "PBEsol": -3.62, "HSE06": -2.79, "DD-PBE0": -2.91}, "r²SCAN_lowest_sites": {"cell 1": {"charge_correction_in_that_eV": 1.63, "film's_bonds_changed": {"broken": {"Si–Si": 1, "Si–O": 1}, "made": {"Si–O": 1, "Si–Si": 1}}, "neighbours_Å": "O 2.49, O 2.50, O 2.52, O 2.65, O 2.65, O 2.67, O 2.93", "cell's_moment_μB": 1.0, "guest's_Hirshfeld_moment_μB": 0.51, "highest_filled_level": {"over_the_film's_valence_edge_eV": 0.82, "share_on_the_guest": 0.42}, "lowest_empty_level": {"over_the_film's_valence_edge_eV": 1.32, "share_on_the_guest": 0.77}}, "cell 2": {"from_its_crystal_eV": 0.96, "charge_correction_in_that_eV": 1.52, "film's_bonds_changed": "none", "neighbours_Å": "O 2.52, O 2.64, O 2.65, O 2.74, O 2.75, O 2.77", "cell's_moment_μB": 1.0, "guest's_Hirshfeld_moment_μB": 0.54, "highest_filled_level": {"over_the_film's_valence_edge_eV": -0.03, "share_on_the_guest": 0.47}, "lowest_empty_level": {"over_the_film's_valence_edge_eV": 0.8, "share_on_the_guest": 0.82}, "atoms_within_3.6_Å_of_the_guest_xyz": "O -1.19 1.36 -1.76; O 1.39 1.87 1.24; O -1.38 -0.69 2.15; O -2.45 -0.68 -1.02; O 1.94 1.53 -1.21; O -1.74 1.66 1.37; Si 1.32 2.71 -0.21; Si -0.77 2.91 -1.14; Si -2.67 0.64 -1.99; O 2.94 -1.69 -0.29; Si -2.12 0.73 2.66; O -2.30 -2.65 0.55"}}}, "+3": {"mean_from_its_crystal_eV": {"r²SCAN": 2.0, "r²SCAN+rVV10": 1.76, "PBEsol": 2.14}, "mean_from_the_free_atom_eV": {"r²SCAN": -1.93, "r²SCAN+rVV10": -2.46, "PBEsol": -2.6, "HSE06": -1.8, "DD-PBE0": -2.0}, "r²SCAN_lowest_sites": {"cell 1": {"charge_correction_in_that_eV": 3.43, "film's_bonds_changed": {"broken": {"Si–Si": 1, "Si–O": 1}, "made": {"Si–O": 1, "Si–Si": 1}}, "neighbours_Å": "O 2.43, O 2.45, O 2.47, O 2.59, O 2.61, O 2.68, O 2.92, Si 3.72", "cell's_moment_μB": 0, "lowest_empty_level": {"over_the_film's_valence_edge_eV": -0.46, "share_on_the_guest": 0.95}, "atoms_within_3.6_Å_of_the_guest_xyz": "O 1.64 -1.72 -0.52; O -0.25 1.11 2.17; O 0.08 2.30 -0.90; O -1.84 -1.53 0.99; O -0.66 -2.28 -1.09; O 0.72 0.58 -2.51; O -1.96 2.09 0.56; Si -1.95 1.41 2.07; Si 0.84 -2.63 -1.67; Si 0.98 2.21 -2.30; Si -1.57 -2.95 0.14; Si -1.10 3.27 -0.20; Si 3.25 -1.40 -0.13"}, "cell 2": {"from_its_crystal_eV": 2.11, "charge_correction_in_that_eV": 3.16, "film's_bonds_changed": "none", "neighbours_Å": "O 2.50, O 2.56, O 2.59, O 2.62, O 2.73, O 2.80, O 2.83, O 3.09", "cell's_moment_μB": 0, "lowest_empty_level": {"over_the_film's_valence_edge_eV": -1.21, "share_on_the_guest": 0.96}}}}}, "doubts": ["Some of these results are doubtful; see the notes after them."], "notes_on_the_results": {"doubts": ["At charge +2 in cell 1, the film ends 0.75 eV lower in r²SCAN once the guest is taken out again, and that gain isn't counted.", "At charge +3 in cell 1, the film ends 0.75 eV lower in r²SCAN once the guest is taken out again, and that gain isn't counted."]}, "run_times": ["the guest's starting places, by geometry alone, 2 runs: 9 to 10 s each on 4 vCPUs (AMD EPYC).", "relaxations with a learned potential, and not DFT, 16 runs (111 atoms): 6 to 29 s each on one shared H100.", "relaxations at each charge, in r²SCAN at the searches' cutoff, in our DFT code, 2 runs (111 atoms): 1,311 to 2,225 s each on 16 vCPUs (AMD EPYC, Intel Xeon 6975P-C).", "single points in r²SCAN, then r²SCAN+rVV10, then PBEsol, with the search for lower states, in our DFT code, 10 runs (110 to 111 atoms): 56 to 590 s each on 8 vCPUs (AMD EPYC, Intel Xeon).", "single points in HSE06, then DD-PBE0, with the search for lower states, in our DFT code, 2 runs (110 atoms): 13 to 14 s each on one H200.", "relaxations at each charge, in r²SCAN at the searches' cutoff, in our DFT code (111 atoms): 337 s on 4 vCPUs (AMD EPYC).", "relaxations of the film with the guest taken out, in r²SCAN at the searches' cutoff, in our DFT code, 2 runs (110 atoms): 264 to 378 s each on 4 vCPUs (AMD EPYC).", "single points in r²SCAN, with the search for lower states, in our DFT code (110 atoms): 539 s on 8 vCPUs (Intel Xeon).", "single points in HSE06, then DD-PBE0, with the search for lower states, in our DFT code, 8 runs (111 atoms): 27 to 37 s each on one H100.", "the free atom in r²SCAN, in our DFT code (1 atoms): 119 s on 8 vCPUs (AMD EPYC).", "the free atom in r²SCAN+rVV10, in our DFT code (1 atoms): 150 s on 8 vCPUs (AMD EPYC).", "the free atom in PBEsol, in our DFT code (1 atoms): 238 s on 8 vCPUs (AMD EPYC).", "the free atom in HSE06, in our DFT code (1 atoms): 66 s on 8 vCPUs (AMD EPYC).", "the free atom in DD-PBE0, in our DFT code (1 atoms): 709 s on 8 vCPUs (Intel Xeon).", "the guest's own crystal, relaxed in r²SCAN, in our DFT code (1 atoms): 37 s on 8 vCPUs (AMD EPYC).", "the guest's own crystal, relaxed in r²SCAN+rVV10, in our DFT code (1 atoms): 22 s on 8 vCPUs (AMD EPYC).", "the guest's own crystal, relaxed in PBEsol, in our DFT code (1 atoms): 11 s on 8 vCPUs (AMD EPYC)."]}